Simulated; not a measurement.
{"formula": "CrGeSe3", "space_group": "P2_1/m", "property": "magnetic ordering temperature, exchange couplings and magnons", "method": {"name": "r²SCAN linear response, with a classical Monte Carlo", "program": "The DFT code and UppASD 6.0.2", "known_error": "On insulators it came within a fifth of the measured ordering temperature for 10 of 16 in our first test, but within a quarter for only 3 of 11 in a second, where it gave 0.5 to 5 times the measured one."}, "notes": ["The spins are turned slightly, with all the electrons free to relax, and the energy is mapped on E = −Σ J e·e over pairs of unit vectors, so a positive J favours parallel spins.", "The response is on a k-mesh of 70 points, with 212 empty bands and a smearing of 0.05 eV.", "The Curie–Weiss temperature is much rougher than an ordering temperature, and can have the wrong sign where couplings compete.", "A coupling's neighbours are the number of such pairs that an atom of its first site has, on average.", "With the same couplings, quantum spins S would have mean-field and Curie–Weiss temperatures (S + 1)/S times as large as these classical ones.", "For Cr, Mn, Fe and Ni, r²SCAN's couplings are about 1.1 to 1.7 times too strong (judging by Alaei et al., arXiv:2504.15764). Classical spins order too low, which partly hides that in the temperature.", "An element's sites are numbered as they come in the structure.", "The remaining notes are on the crystal's structure and ground state.", "A non-collinear magnetic order, of which none was calculated, may be lower.", "r²SCAN+rVV10 can choose the wrong magnetic order, or give one to a crystal that really has none."], "caution": "Some of these results are doubtful; see the notes after them.", "structure": {"cell": {"a": 6.459, "b": 3.677, "c": 9.158, "beta": 88.84}, "sites": [["Cr", "2e", 0.0762, 0.25, 0.3354], ["Ge", "2e", 0.4308, 0.25, 0.7025], ["Se", "2e", 0.0797, 0.25, 0.8146], ["Se", "2e", 0.3914, 0.25, 0.166], ["Se", "2e", 0.7608, 0.25, 0.5105]], "relaxed_in": "r²SCAN+rVV10", "starting_structure": "a calculated one from the Alexandria database"}, "values": {"neel_temperature_K": 376, "mean_field_temperature_K": 572, "curie_weiss_temperature_K": 106, "model_keeps_the_order": true, "magnon_bandwidth_meV": 146, "fastest_magnon_speed_km_per_s": 45, "slowest_magnon_speed_km_per_s": 6.4, "mean_spins_with_what_they_induce_μB": {"Cr": 2.84}, "chief_couplings": [{"pair": "Cr–Cr", "distance_Å": 3.65, "neighbours": 2, "spins": "opposed", "J_meV": -8.8}, {"pair": "Cr–Cr", "distance_Å": 3.68, "neighbours": 2, "spins": "parallel", "J_meV": 23.4}, {"pair": "Cr–Cr", "distance_Å": 6.35, "neighbours": 2, "spins": "opposed", "J_meV": -4.9}, {"pair": "Cr–Cr", "distance_Å": 6.46, "neighbours": 2, "spins": "parallel", "J_meV": 7.2}, {"pair": "Cr–Cr", "distance_Å": 6.51, "neighbours": 2, "spins": "parallel", "J_meV": 0.28}, {"pair": "Cr–Cr", "distance_Å": 6.57, "neighbours": 2, "spins": "opposed", "J_meV": -4.1}, {"pair": "Cr–Cr", "distance_Å": 7.43, "neighbours": 4, "spins": "parallel", "J_meV": 6.8}, {"pair": "Cr–Cr", "distance_Å": 8.18, "neighbours": 2, "spins": "opposed", "J_meV": -11.6}]}, "ground_state": {"method": "r²SCAN+rVV10", "program": "dft", "energy_above_hull_meV_per_atom": 47, "magnetic_order": "antiferromagnetic"}, "notes_on_the_results": {"notes": ["In this calculation it is an insulator, with a gap of 0.14 eV. That is judged on a k-mesh, between whose points so narrow a gap may close. The moment on Se1 (0.14 μB) counts as induced, and not as a spin.", "All of one atom's couplings add up to: Cr +148 meV. In such a sum each counts as positive where it favours this order. The model fades them out between 7 and 14 Å, and each sum is of the faded ones, though the chief couplings are given whole. In the model, parallel spins lie 60 meV per spin above this order, with the structure held.", "In the model this order is stable against every small turn, so no spiral, canting or other order lies lower.", "In one direction its order has next to no stiffness, since its layers or chains are hardly coupled or since couplings cancel, and a lone layer or chain of such spins never quite orders. So the Monte Carlo's figure is only an estimate: the temperature at which the order spreads across the finite sample that was simulated, or across one of its layers. Whether and where the real crystal orders would depend on its anisotropy and on quantum fluctuations, which are left out.", "The magnons are from linear spin-wave theory without anisotropy. The highest magnons lie above this calculation's gap of about 0.14 eV, though the theory assumes that they lie far below the electrons' own excitations. So their bandwidth may be far too high.", "The remaining notes are on the crystal's structure and ground state.", "The crystal lies 47 meV per atom above another structure of this formula, one built by analogy with a form of CrGeTe₃, in space group R-3.", "Against the structure on which the magnetic orders were first compared, the lowest one's relaxation strains the crystal by up to 1.7% and shifts atoms by up to 0.09 Å.", "Calculated moments can open a gap as narrow as this crystal's in one that is really a metal, as r²SCAN's do in TaSe₂, though a real gap may also be wider."]}, "run_times": {"this_property": ["r²SCAN single point (20 atoms, 36 k-points, spin-polarised, light settings): 9 s on 16 vCPUs (AMD EPYC).", "r²SCAN single point with exchange couplings (20 atoms, 70 k-points, spin-polarised): 10 min on 16 vCPUs (AMD EPYC).", "UppASD, classical Heisenberg Monte Carlo temperature scan with the model's ground state and spin waves (4 spins and 212 couplings per cell, supercells of some thousands of spins): 66 s on 16 vCPUs (AMD EPYC).", "Together these used 3.1 vCPU-hours."]}}